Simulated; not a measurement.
{"material": "amorphous SiO₂/largely crystalline HfO₂ with an oxide layer of 75% Nb and 25% Sn", "family": "dipole layers between amorphous silica and largely crystalline hafnia", "design": {"dopant": "Nb", "codopant": "Sn", "share": 25}, "added_cations_1e14_per_cm2": {"Nb": 5.44, "Sn": 1.81}, "method": "Learned potentials made this structure. NEP89 quenched the two films, and PET-MAD relaxed them, and then, with every mass set to 25 u, melted the middle of the stack at 5000 K, held it at 3200 K for 4.5 ps, cooled it to 1400 K in 9 ps and then to 100 K, and relaxed it. r²SCAN at 500 eV (PAW, Γ point, dipole correction) then relaxed it for up to 12 steps, towards 0.12 eV/Å. Atoms tagged 0 stayed where the potentials put them, and those tagged 2 moved as one body. The undoped stacks' and crystalline oxides' values were calculated beforehand in the DFT code, with the same PAW files. A threshold shift is the vacuum step of a blank, which is the same stack with a layer of HfO₂, less this stack's.", "check_against_measurements": "This method missed its check: for six elements, differences between mean shifts were 0.32 V off, where 0.25 was allowed and predicting no change gives 0.44. That supports a large change's direction, and not its size. The other quantities are unchecked. No measured shift was compared for Nb. No measured shift was compared for Sn.", "limits": "There is no silicon channel, gate metal or fixed charge, and the layer was put at the interface by hand. The potentials have no explicit long-range electrostatics. PET-MAD's energies favour large dipoles more than r²SCAN's do, so it probably exaggerates differences between layers. The slab's free faces can set its gap. The melt's height is fixed by an assumed volume for each oxide, which the added thickness mostly repeats.", "note": "This is one small glass. Its step scatters from glass to glass by 0.6 to 1.2 V, depending on the layer, so only the mean of many is a prediction. A state's shares are as the DFT code divides it among the atoms, and another division would give other shares.", "zero_of_the_shifts": "The blank only adds HfO₂ to HfO₂, which should shift nothing, yet its vacuum step lies 0.26 ± 0.05 V from that of the stack with no layer, for an unknown cause. So the zero of these shifts is unsure by about that much, and those from the blank were mostly more negative than the measured ones. This layer's mean shift is negative from the blank and positive from the stack with no layer, so the calculation doesn't show which way it moves a threshold.", "threshold_shift_of_all_cells_V": {"mean": -0.261, "standard_error": 0.077, "cells": 123, "mean_from_the_stack_with_no_layer": 0.012}, "r2SCAN": {"vacuum_step_hafnia_less_silica_eV": -1.762, "slab_gap_eV": 3.138, "highest_filled_state_shares": {"O": 0.96, "Si": 0.0, "Hf": 0.04, "Nb": 0.0, "Sn": 0.0}, "lowest_empty_state_shares": {"O": 0.32, "Si": 0.0, "Hf": 0.05, "Nb": 0.59, "Sn": 0.04}, "threshold_shift_V": 0.393, "largest_force_left_eV_per_angstrom": 0.1, "dopants": {"Nb": {"effective_coordination_number": 4.97, "oxygen_bond_angstrom": 1.94, "share_of_its_oxygens_on_Si": 0.1, "share_of_its_oxygens_on_Hf": 0.76}, "Sn": {"effective_coordination_number": 5.26, "oxygen_bond_angstrom": 2.04, "share_of_its_oxygens_on_Si": 0.4, "share_of_its_oxygens_on_Hf": 0.2}}, "Si_O_Si_bridges": 45, "oxygens_on_one_Si": 6, "O_O_bonds": 0}, "structure_from_the_learned_potentials": {"cell_angstrom": [10.5, 10.5, 30.0], "elements": "O O Si O O O O Si Si O O Si O O O Si O O Si Si Si O O Si O O O Si O O Si Si O O O O O Si Si O O O Si Si O O Si O O Si O O O O O O O O O Si O Si Si O O O O Si Si O O Si Hf O O O Hf Hf O O O Hf O Hf O Hf Hf O O Hf Hf O O O O Hf O O O O Hf Hf O Hf Hf O O O O O O O O O Hf Hf Hf Hf O O O O O Hf O O Hf O O O O Hf O O O Hf Hf O O O Hf O O O O O Nb O Nb Nb O Sn O O O O O Nb O Sn Nb O O O O O O O Nb O O", "tags": "100010111010110001101101111100110011101101010001000101011110010100001000112212121111212222222122211212122112112211121222122111111112122211221221111111111111111111111111111", "positions_angstrom": [[9.843, 2.27, 11.09], [0.514, 7.755, 8.2], [7.578, 5.099, 6.238], [5.448, 2.96, 7.592], [10.453, 10.159, 11.149], [6.96, 9.418, 6.021], [9.745, 9.854, 13.774], [8.253, 2.237, 11.326], [2.638, 0.559, 9.608], [1.35, 4.02, 5.654], [4.334, 9.039, 12.75], [0.034, 3.964, 6.638], [1.284, 1.413, 9.677], [5.752, 6.236, 15.814], [3.249, 5.728, 5.884], [6.077, 6.374, 8.492], [7.47, 6.648, 5.664], [10.224, 6.063, 10.283], [10.322, 0.98, 10.214], [3.808, 7.034, 6.648], [5.904, 3.292, 10.772], [7.484, 3.303, 10.35], [5.039, 7.69, 5.819], [0.047, 5.082, 14.764], [1.77, 6.1, 11.926], [7.901, 0.72, 10.796], [5.613, 1.662, 10.741], [5.677, 5.981, 11.429], [6.71, 7.757, 7.925], [0.316, 5.029, 7.83], [6.486, 0.41, 10.049], [2.969, 9.348, 11.948], [4.504, 6.445, 8.022], [2.979, 3.756, 7.725], [7.704, 2.51, 12.806], [3.111, 0.216, 11.111], [10.322, 5.34, 13.166], [4.164, 3.02, 8.549], [0.176, 6.295, 11.871], [10.174, 7.783, 12.233], [4.05, 3.232, 5.401], [2.126, 6.128, 9.322], [5.555, 2.891, 5.986], [0.115, 9.316, 12.537], [9.461, 0.794, 8.832], [3.743, 1.508, 8.958], [9.966, 0.881, 7.302], [5.969, 9.493, 10.708], [0.534, 10.145, 6.99], [2.902, 4.169, 6.134], [2.411, 9.718, 8.729], [6.432, 6.189, 10.027], [6.595, 4.036, 5.474], [2.836, 6.337, 16.696], [0.008, 2.388, 7.026], [6.896, 9.551, 13.225], [6.174, 7.22, 12.336], [4.135, 6.122, 11.128], [2.701, 8.232, 10.813], [0.559, 6.25, 8.84], [9.084, 4.483, 6.072], [5.878, 8.841, 12.24], [1.488, 8.949, 7.644], [4.702, 3.844, 9.824], [8.576, 0.774, 6.492], [6.12, 1.372, 5.811], [6.996, 5.216, 7.773], [7.029, 0.372, 6.747], [2.71, 6.633, 10.734], [2.605, 8.134, 6.758], [6.599, 0.377, 8.371], [6.583, 7.89, 6.3], [1.309, 3.877, 20.342], [5.766, 5.484, 20.902], [6.513, 5.528, 24.591], [1.594, 0.28, 22.785], [0.924, 0.482, 20.486], [2.705, 9.027, 23.067], [7.813, 1.582, 20.815], [9.371, 3.779, 22.586], [8.238, 6.003, 17.182], [3.121, 0.538, 17.117], [4.967, 7.508, 18.743], [9.25, 5.496, 18.917], [4.071, 2.03, 24.555], [4.549, 7.48, 16.801], [0.118, 0.277, 24.172], [4.124, 0.281, 22.591], [9.319, 2.03, 24.546], [2.708, 2.03, 23.076], [7.955, 5.528, 23.063], [9.318, 5.533, 24.542], [6.514, 9.023, 24.591], [5.181, 2.052, 20.516], [1.262, 2.029, 24.599], [5.369, 0.275, 24.176], [4.121, 3.777, 22.592], [10.475, 8.937, 20.752], [2.473, 9.038, 20.991], [6.84, 3.776, 22.784], [6.176, 7.342, 20.544], [5.368, 7.275, 24.169], [3.003, 8.885, 17.174], [5.369, 3.776, 24.177], [7.957, 2.027, 23.069], [1.861, 0.516, 15.544], [1.11, 3.953, 15.406], [1.591, 3.778, 22.786], [2.261, 2.088, 21.014], [9.916, 0.137, 19.084], [9.368, 7.277, 22.58], [6.841, 0.277, 22.782], [2.466, 5.549, 21.026], [7.599, 9.033, 21.002], [4.652, 3.917, 20.381], [0.116, 3.778, 24.174], [8.933, 8.913, 19.414], [2.705, 5.53, 23.069], [1.26, 5.531, 24.593], [9.372, 0.282, 22.584], [3.017, 3.966, 19.136], [4.119, 7.276, 22.585], [6.514, 2.025, 24.595], [6.171, 0.38, 20.616], [2.261, 0.069, 18.992], [0.005, 2.307, 20.051], [8.713, 1.86, 19.012], [4.055, 3.899, 16.284], [7.3, 10.264, 18.915], [9.753, 1.888, 16.968], [0.45, 9.014, 16.457], [0.116, 7.278, 24.166], [10.272, 7.432, 18.582], [1.588, 7.278, 22.774], [4.071, 9.026, 24.541], [7.955, 9.027, 23.061], [1.063, 7.212, 20.649], [0.644, 4.684, 18.357], [6.839, 7.277, 22.774], [1.263, 9.025, 24.591], [2.327, 4.372, 17.218], [9.32, 9.029, 24.537], [4.069, 5.531, 24.547], [5.032, 9.078, 20.675], [8.424, 3.804, 19.086], [10.121, 2.045, 14.254], [1.14, 7.595, 17.113], [4.768, 10.383, 18.505], [3.539, 9.019, 19.381], [0.653, 1.92, 15.8], [9.044, 4.448, 15.064], [8.137, 9.302, 14.715], [2.076, 2.312, 17.253], [8.155, 7.26, 14.632], [5.598, 4.048, 18.526], [1.696, 9.38, 12.944], [5.426, 9.187, 16.175], [7.558, 5.806, 15.561], [5.88, 4.452, 11.968], [8.223, 2.47, 14.678], [6.513, 10.492, 17.094], [0.352, 6.369, 15.718], [7.914, 6.963, 19.628], [2.215, 7.552, 19.029], [7.023, 1.865, 17.667], [4.867, 1.386, 16.49], [10.41, 5.536, 20.636], [7.987, 9.255, 16.758], [5.611, 3.169, 16.929], [6.813, 3.728, 15.517], [7.448, 0.727, 15.33]]}, "structure_after_r2SCAN": {"cell_angstrom": [10.5, 10.5, 30.0], "elements": "O O Si O O O O Si Si O O Si O O O Si O O Si Si Si O O Si O O O Si O O Si Si O O O O O Si Si O O O Si Si O O Si O O Si O O O O O O O O O Si O Si Si O O O O Si Si O O Si Hf O O O Hf Hf O O O Hf O Hf O Hf Hf O O Hf Hf O O O O Hf O O O O Hf Hf O Hf Hf O O O O O O O O O Hf Hf Hf Hf O O O O O Hf O O Hf O O O O Hf O O O Hf Hf O O O Hf O O O O O Nb O Nb Nb O Sn O O O O O Nb O Sn Nb O O O O O O O Nb O O", "tags": "100010111010110001101101111100110011101101010001000101011110010100001000112212121111212222222122211212122112112211121222122111111112122211221221111111111111111111111111111", "positions_angstrom": [[9.797, 2.294, 11.063], [0.514, 7.755, 8.2], [7.578, 5.099, 6.238], [5.448, 2.96, 7.592], [10.515, 10.211, 11.061], [6.96, 9.418, 6.021], [9.648, 10.034, 13.609], [8.207, 2.202, 11.302], [2.614, 0.58, 9.589], [1.35, 4.02, 5.654], [4.283, 9.131, 12.789], [0.034, 3.964, 6.638], [1.287, 1.487, 9.622], [5.306, 6.406, 15.317], [3.249, 5.728, 5.884], [6.077, 6.374, 8.492], [7.47, 6.648, 5.664], [10.104, 6.128, 10.183], [10.336, 1.048, 10.175], [3.808, 7.034, 6.648], [5.894, 3.264, 10.781], [7.457, 3.276, 10.312], [5.039, 7.69, 5.819], [-0.327, 5.196, 14.495], [1.557, 6.294, 11.96], [7.883, 0.679, 10.778], [5.592, 1.639, 10.74], [5.536, 5.937, 11.449], [6.71, 7.757, 7.925], [0.316, 5.029, 7.83], [6.461, 0.386, 10.042], [2.934, 9.344, 11.928], [4.504, 6.445, 8.022], [2.979, 3.756, 7.725], [7.524, 2.45, 12.735], [3.007, 0.229, 11.115], [9.969, 5.394, 12.904], [4.164, 3.02, 8.549], [-0.033, 6.423, 11.75], [9.951, 7.899, 12.129], [4.05, 3.232, 5.401], [2.085, 6.09, 9.397], [5.555, 2.891, 5.986], [0.04, 9.378, 12.444], [9.461, 0.794, 8.832], [3.743, 1.508, 8.958], [9.966, 0.881, 7.302], [5.898, 9.478, 10.687], [0.534, 10.145, 6.99], [2.902, 4.169, 6.134], [2.411, 9.718, 8.729], [6.277, 6.202, 10.05], [6.595, 4.036, 5.474], [2.439, 6.469, 16.347], [0.008, 2.388, 7.026], [6.87, 9.53, 13.168], [5.991, 7.208, 12.338], [3.957, 5.905, 11.311], [2.861, 8.198, 10.788], [0.559, 6.25, 8.84], [9.084, 4.483, 6.072], [5.804, 8.852, 12.226], [1.488, 8.949, 7.644], [4.698, 3.83, 9.833], [8.576, 0.774, 6.492], [6.12, 1.372, 5.811], [6.996, 5.216, 7.773], [7.029, 0.372, 6.747], [2.642, 6.611, 10.813], [2.605, 8.134, 6.758], [6.599, 0.377, 8.371], [6.583, 7.89, 6.3], [0.823, 4.04, 19.923], [5.345, 5.668, 20.47], [6.015, 5.707, 24.134], [1.096, 0.459, 22.328], [0.418, 0.633, 20.015], [2.207, 9.206, 22.609], [7.29, 1.776, 20.394], [8.872, 3.957, 22.129], [7.601, 6.094, 16.837], [2.712, 0.687, 16.711], [4.516, 7.674, 18.317], [8.803, 5.666, 18.467], [3.572, 2.209, 24.098], [4.135, 7.608, 16.371], [-0.38, 0.455, 23.715], [3.626, 0.459, 22.134], [8.821, 2.208, 24.089], [2.21, 2.208, 22.618], [7.456, 5.706, 22.606], [8.819, 5.711, 24.085], [6.016, 9.202, 24.134], [4.7, 2.242, 20.084], [0.763, 2.207, 24.142], [4.871, 0.453, 23.718], [3.623, 3.956, 22.134], [9.985, 9.124, 20.224], [1.984, 9.213, 20.551], [6.342, 3.954, 22.327], [5.748, 7.524, 20.094], [4.87, 7.454, 23.712], [2.561, 9.023, 16.715], [4.87, 3.955, 23.719], [7.458, 2.206, 22.611], [1.487, 0.665, 15.117], [0.774, 4.094, 15.073], [1.093, 3.957, 22.328], [1.756, 2.238, 20.561], [9.399, 0.357, 18.61], [8.87, 7.455, 22.122], [6.343, 0.455, 22.324], [1.964, 5.743, 20.573], [7.123, 9.219, 20.535], [4.222, 4.109, 19.949], [-0.382, 3.956, 23.717], [8.419, 9.102, 18.843], [2.206, 5.708, 22.612], [0.762, 5.709, 24.136], [8.874, 0.46, 22.127], [2.564, 4.122, 18.752], [3.621, 7.454, 22.128], [6.015, 2.203, 24.138], [5.638, 0.543, 20.225], [1.752, 0.173, 18.533], [-0.494, 2.484, 19.629], [8.204, 2.078, 18.649], [3.575, 3.983, 15.812], [6.759, 10.46, 18.53], [9.202, 2.136, 16.411], [-0.092, 9.15, 16.039], [-0.382, 7.456, 23.709], [9.839, 7.578, 18.118], [1.089, 7.457, 22.317], [3.573, 9.204, 24.084], [7.456, 9.205, 22.604], [0.547, 7.396, 20.206], [0.191, 4.805, 17.944], [6.34, 7.456, 22.316], [0.764, 9.203, 24.134], [1.931, 4.533, 16.856], [8.822, 9.207, 24.079], [3.571, 5.709, 24.089], [4.545, 9.222, 20.274], [7.928, 4.01, 18.705], [9.887, 2.272, 13.835], [0.748, 7.79, 16.717], [4.251, 10.576, 18.153], [3.078, 9.172, 18.968], [0.317, 2.081, 15.382], [8.694, 4.581, 14.851], [8.148, 9.35, 14.647], [1.652, 2.424, 16.9], [8.006, 7.342, 14.415], [5.097, 4.251, 18.065], [1.616, 9.266, 12.874], [5.06, 9.332, 15.871], [7.12, 5.929, 15.15], [5.879, 4.43, 11.976], [7.992, 2.568, 14.625], [6.098, 10.662, 16.708], [-0.004, 6.493, 15.414], [7.497, 7.143, 19.211], [1.757, 7.709, 18.602], [6.54, 2.058, 17.286], [4.466, 1.497, 16.063], [9.913, 5.709, 20.205], [7.668, 9.294, 16.638], [5.15, 3.328, 16.49], [6.425, 3.845, 15.146], [7.21, 0.748, 15.134]]}, "run_times": ["melt and quench of 2 cells with the learned potential PET-MAD, 64 runs (171 atoms): 3,361 to 6,929 s each on 4 vCPUs (AMD EPYC, Intel Xeon).", "r²SCAN relaxation, 128 runs (171 atoms): 155 to 892 s each on 16 vCPUs (AMD EPYC, Intel Xeon).", "HSE06 single point, 4 runs (171 atoms): 633 to 824 s each on 16 vCPUs (AMD EPYC, Intel Xeon)."]}